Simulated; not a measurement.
{"formula": "Cu3MgMn4O12", "space_group": "Im-3", "property": "a calculation that gave no result", "of": {"calculation": "magnetocrystalline anisotropy", "settings": {"functional": "r2SCAN", "self-consistent": false}}, "method": {"name": "magnetocrystalline anisotropy, for the crystal as relaxed in r²SCAN+U (U = 3 eV on Cu and 1.7 eV on Mn)", "program": "dft"}, "notes": ["The remaining notes are on the crystal's structure and ground state.", "In our tests on ten oxides and oxychlorides of divalent Cu, the gap in r²SCAN with a U missed measured ones by 0.4 eV on average, and was from 1.0 too narrow to 0.4 too wide.", "r²SCAN+U can choose the wrong magnetic order, or give one to a crystal that really has none.", "Where Cu is beyond divalent, the gap and the moments can be false: r²SCAN with a U gave both to LaCuO₃, whose films are paramagnetic metals (Wang et al., arXiv:2504.07369, 2025)."], "structure": {"cell": {"a": 7.165}, "sites": [["Cu", "6b", 0, 0.5, 0.5], ["Mg", "2a", 0, 0, 0], ["Mn", "8c", 0.25, 0.25, 0.25], ["O", "24g", 0, 0.1799, 0.2982]], "relaxed_in": "r²SCAN+U (U = 3 eV on Cu and 1.7 eV on Mn)", "starting_structure": "a calculated one from the Alexandria database"}, "ground_state": {"method": "r²SCAN+U", "program": "dft", "energy_above_hull_meV_per_atom": 63, "magnetic_order": "ferrimagnetic"}, "notes_on_the_results": {"notes": ["The anisotropy is not settled, since the spins' response to spin–orbit coupling comes out unstable. An unstable response may be the method's fault, or the calculated collinear order may be no minimum."]}, "run_times": {"this_calculation": ["r²SCAN single point with force-theorem magnetic anisotropy, stopped by an error, 3 runs (20 atoms, 5×5×5 k-mesh, spin-polarised): 23 to 51 s each on 16 vCPUs (Intel Xeon), summing to 99 s."]}}